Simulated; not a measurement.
{"formula": "Ba2YCu3O6", "space_group": "P4/mmm", "property": "orbital make-up of the electronic states", "method": {"name": "r²SCAN, with Löwdin's projections of the states", "program": "our DFT code", "known_error": "In our tests on 61 crystals, our DFT code and VASP agreed within 0.05 eV on a centre and 1 point on a share nine times in ten, but another choice of orbitals often changes a share by 10 to 60% of itself, and typically moves a centre by 0.1 eV, or by 0.3 for an early metal's d and 0.7 for a metal's p."}, "notes": ["Our DFT code projects the states on free atoms' orbitals, made orthogonal by Löwdin's method, and our own script averages over energy, so counts and shares are approximate.", "A shell's centre is the mean energy of the middle 80% of its filled states, over all its element's atoms, and its marks are the means around their 10% and 90% points. Its count includes its share of the bonds, so a formally empty shell has one too.", "What a shell has below the lowest energy that is counted, as in the 2s bands of N, O and F, is left out, so its count can be short.", "Energies are from the valence-band top, and states are counted down to −12 eV, or −17 for Ba 5p. A shell may have gaps between its marks, so its centre is a mean and needn't be a level. Weight in a distant band can pull a mark far out, and the centre too.", "The shares of the highest filled and the lowest empty state are means over any states that are degenerate with them. Those within 0.3 eV can differ, since a flatter band nearby can outweigh that state.", "The rest of the states lies in shells that aren't named, such as most elements' outer s, or in no orbital, as between the atoms. Most metals' empty p shells aren't projected on, so their neighbours' counts and shares take in part of that weight.", "The empty d shell of Ba is projected on for the shares, and not for the counts.", "The d shells of Ba and Y are wide enough to take in part of the neighbours' states, so their weight in the filled states can be too high.", "These states are calculated without spin–orbit coupling, which would split Ba 5p.", "The remaining notes are on the crystal's structure and ground state.", "r²SCAN can choose the wrong magnetic order, or give one to a crystal that really has none."], "caution": "The crystal's structure or ground state is in some doubt; see the notes after the results.", "structure": {"cell": {"a": 3.841, "c": 11.934}, "sites": [["Ba", "2g", 0, 0, 0.3057], ["Y", "1a", 0, 0, 0], ["Cu", "1d", 0.5, 0.5, 0.5], ["Cu", "2h", 0.5, 0.5, 0.1346], ["O", "2h", 0.5, 0.5, 0.3495], ["O", "4i", 0, 0.5, 0.1203]], "relaxed_in": "r²SCAN", "starting_structure": "a calculated one from the Materials Project"}, "values": {"filled_shells": {"Ba 5p": {"electrons_per_atom": 5.9, "centre_eV": -11.85, "lower_mark_eV": -12.2, "upper_mark_eV": -10.9}, "Y 4d": {"electrons_per_atom": 1.2, "centre_eV": -4.14, "lower_mark_eV": -6.3, "upper_mark_eV": -2.0}, "Cu 3d": {"electrons_per_atom": 9.3, "centre_eV": -2.56, "lower_mark_eV": -5.0, "upper_mark_eV": -0.9}, "O 2p": {"electrons_per_atom": 5.2, "centre_eV": -3.27, "lower_mark_eV": -5.8, "upper_mark_eV": -1.1}}, "shares_within_0.3_eV_of_the_valence_band_top_percent": {"Cu 3d": 49, "O 2p": 46, "Ba 5d": 3, "the rest": 3}, "shares_within_0.3_eV_of_the_conduction_band_bottom_percent": {"Cu 3d": 64, "O 2p": 21, "Y 4d": 1, "the rest": 14}, "shares_of_the_highest_filled_state_percent": {"O 2p": 51, "Cu 3d": 44, "Ba 5d": 1, "the rest": 3}, "shares_of_the_lowest_empty_state_percent": {"Cu 3d": 66, "O 2p": 17, "Y 4d": 1, "the rest": 16}}, "ground_state": {"method": "r²SCAN", "program": "our DFT code", "energy_above_hull_meV_per_atom": 0, "magnetic_order": "antiferromagnetic"}, "notes_on_the_results": {"notes": ["The highest energy at which Ba 5p holds most of the states is −11.35 eV, and the next band begins 3.60 eV above that.", "The remaining notes are on the crystal's structure and ground state.", "Without a U, the gap in r²SCAN of a compound with moments on an open d shell can be several times too narrow."]}, "run_times": {"this_property": ["Our DFT code, r²SCAN single point with density of states, 2 runs (24 atoms, 108 k-points, 500-point k-mesh for the density of states, spin-polarised): 26 to 75 s each on 16 vCPUs.", "Of these, the runs added for the analysis of the shells used 20 vCPU-minutes.", "Of these, the runs added for the analysis of the band edges used 6.9 vCPU-minutes."]}}